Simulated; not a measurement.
{"property": "how strain changes a hop's barrier", "host": "rutile SnO2", "formula": "SnO2", "defect": "an interstitial Ru", "symbol": "Ru_i", "method": "Plane-wave PAW DFT, in a supercell of 120 sites with one k-point away from Γ, Gaussian smearing of 0.01 eV and no symmetry, at 0 K and without vibrations, dispersion or spin–orbit coupling. The starts are the lowest form and the highest saddle of the lowest path for long-range travel that a search with elastic bands had found in r²SCAN, without strain and with an older build. r²SCAN relaxed the atoms to 0.005 eV/Å without strain, and to 0.01 at each strain of the series. The saddle, to twice those forces, came from a minimum-mode search that tested its curvature and order once but not its ends, and was mostly followed by relaxations across that mode and our own Newton steps along it. HSE06 and PBEsol each moved the atoms again, without strain. Each method has its own lattice and elastic constants, and its cutoff's middle is 570 eV in r²SCAN, 510 eV in HSE06 and 510 eV in PBEsol. Each relaxed cell was searched for lower electronic states, with an open shell's net spin held. A strained one starts from the unstrained structure and magnetic order, so another form may come lower under strain. Dipoles come from the stress less the perfect supercell's, averaged over the defect's own symmetry. Charged formation energies have Kumagai and Oba's correction, with r²SCAN's static permittivity and its slope in the strain. Their dipoles take the band edge's own slope, in place of the program's estimated offset. A barrier is a plain difference of energies.", "known_error": "This kind missed its check against measurements. The main methods missed five measured migration volumes, all small, by 93% of their mean size on average. Only one was in a host with a gap, germanium, where r²SCAN has the right sign but over twice the size. No saddle's anisotropy was checked. A migration volume can depend on the supercell's size, mostly in oxides and Ge. In r²SCAN a larger supercell changed 13 of 77 migration volumes by over 10% and 0.5 Å³, with a median of 19% among those. Ten of them were among the 32 in oxides, and two among the five in Ge.", "definitions": "Strain and stress are positive in tension. The conventional cell's a lies along x and its b in the plane of x and y, and tensors are listed as xx, yy, zz, yz, xz and xy. The elastic dipole is minus the formation energy's slope in the strain, with the atoms' chemical potentials fixed. The relaxation volume is that energy's slope in the pressure, where 1 Å³ is 6.24 meV/GPa. It's the crystal's change of volume at a fixed number of sites. An atom's listed neighbours are only its nearest, and may leave out bonds that are over about a tenth longer. A charged defect's values depend on where its electrons go, and have the Fermi level tied to the valence band's top unless they name the conduction band. Where a strain splits either edge, dipoles and slopes take its mean. The barrier is the saddle's energy over the lowest form's, which needn't lie beside it, and leaves out the defect's formation. The migration dipole is the saddle's less the mean over the lowest form's orientations, and a positive migration volume means that pressure raises the barrier. Under biaxial strain the crystal is a film on the named plane with a free face, and under uniaxial stress a bar along the named direction with free sides, both by linear elasticity. Slopes are for the printed orientation under each equivalent plane or direction. The series takes at each sign the one that lowers the energy most, as if the defect could turn, and does so for the form and the saddle separately, so it gives the easiest copy of this hop, which needn't be enough for long-range travel. The barrier's slopes hold only while a strain splits the lowest form's orientations by less than kT.", "notes": ["By the search, a change of spin on the way could lower the barrier.", "Another path's top lay within 0.15 eV of this saddle, and could come lower under strain.", "This charge needn't be the stable one at a given Fermi level.", "All the methods share a supercell and k-point that needn't have the host's symmetry. Where an unpaired electron has nearly equal orbitals to choose from, that can pick one or turn the dipole.", "In r²SCAN the search for lower electronic states lowered the saddle by 0.82 eV, and the values are for that lower state."], "host_crystal": {"space_group": "P4_2/mnm", "a_b_c_Å": {"r²SCAN": [4.76, 4.76, 3.201], "HSE06": [4.755, 4.755, 3.188], "PBEsol": [4.769, 4.769, 3.212]}, "volume_per_atom_Å3": {"r²SCAN": 12.08, "HSE06": 12.01, "PBEsol": 12.18}, "bulk_modulus_GPa": {"r²SCAN": 203, "HSE06": 206, "PBEsol": 187}, "elastic_constants_in_r²SCAN_GPa": {"C11": 255, "C12": 174, "C13": 152, "C33": 437, "C44": 100, "C66": 205}, "band_gap_eV": {"r²SCAN": 1.78, "HSE06": 2.94, "PBEsol": 0.92}, "gap_under_pressure_meV_per_GPa": {"r²SCAN": 53.5, "HSE06": 55.0, "PBEsol": 53.6}}, "lowest_form": {"charge": 2, "net_spin_μB": 0, "structure_in_r²SCAN": {"point_group_within_0.1_Å": "2/m", "in_words": "One Ru lies between the sites, with 6 O at 2.04 to 2.16 Å and 2 Sn at 2.64 Å. The host's other largest moves are O by 0.32 Å and O by 0.32 Å.", "nearest_atoms_Å": ["Ru 0.00 0.00 0.00", "O -1.08 -1.73 0.00", "O 1.08 1.74 0.00", "O -1.33 0.85 -1.48", "O 1.32 -0.86 1.48", "O 1.32 -0.86 -1.48", "O -1.33 0.85 1.48", "Sn 2.64 0.03 0.00", "Sn -2.64 -0.03 0.00"]}, "Bader_charges_and_volumes_in_r²SCAN": "Ru +0.99 e and 12.3 Å³; the perfect host's O -1.31 e and 13.2 Å³; the perfect host's Sn +2.63 e and 9.9 Å³", "elastic_dipole_eV": {"r²SCAN": [7.8, 21.9, 8.7, 0.0, 0.0, 3.2], "HSE06": [8.2, 21.2, 7.3, 0.0, 0.0, 3.4], "PBEsol": [7.3, 22.8, 10.2, 0.0, 0.0, 1.3]}, "relaxation_volume_Å3": {"r²SCAN": 10.8, "HSE06": 10.4, "PBEsol": 12.2}, "relaxation_volume_with_the_Fermi_level_at_the_conduction_band_Å3": {"r²SCAN": 28.0, "HSE06": 28.1, "PBEsol": 29.4}}, "saddle": {"charge": 2, "net_spin_μB": 2, "structure_in_r²SCAN": {"point_group_within_0.04_Å": "m", "in_words": "One Ru lies between the sites, with 2 O at 1.93 Å, 2 O at 2.31 Å and 1 Sn at 2.43 Å. One Sn lies between the sites, with 2 O at 1.94 Å, 3 O at 2.22 to 2.30 Å and 1 Ru at 2.43 Å. A site of Sn, which in the perfect crystal has 6 neighbours at a mean 2.06 Å, is empty, with 2 O at 1.92 Å and 4 O at 2.42 to 2.43 Å from its middle. The host's other largest moves are O by 0.37 Å, O by 0.37 Å, O by 0.36 Å and O by 0.36 Å. The largest moments, in μB, are 1.56 on Ru, 0.10 on O and 0.10 on O.", "nearest_atoms_Å": ["Sn 0.83 0.86 0.00", "Ru -0.86 -0.89 0.00", "O -1.33 1.38 0.00", "O 1.41 -1.31 0.00", "O -1.01 -1.02 1.92", "O -1.01 -1.02 -1.92", "O 1.10 1.09 1.91", "O 1.10 1.09 -1.91", "O 1.37 3.09 0.00"]}, "Bader_charges_and_volumes_in_r²SCAN": "Ru +1.20 e and 12.6 Å³; Sn +2.27 e and 11.1 Å³", "elastic_dipole_eV": {"r²SCAN": [15.3, 15.3, 32.0, 0.0, 0.0, 18.1], "HSE06": [14.8, 14.6, 32.1, 0.0, 0.0, 18.1], "PBEsol": [14.3, 14.3, 30.2, 0.0, 0.0, 16.9]}, "relaxation_volume_Å3": {"r²SCAN": 14.5, "HSE06": 13.7, "PBEsol": 14.5}, "relaxation_volume_with_the_Fermi_level_at_the_conduction_band_Å3": {"r²SCAN": 31.6, "HSE06": 31.4, "PBEsol": 31.7}}, "hop": {"largest_moves_between_its_ends": "Ru by (1.0, -1.4, 0.0) Å and Sn by (-0.7, -0.5, 0.0) Å", "barrier_eV": {"r²SCAN": 1.77, "HSE06": 2.0, "PBEsol": 1.84}, "migration_dipole_eV": {"r²SCAN": [0.5, 0.5, 23.4, 0.0, 0.0, 18.1], "HSE06": [0.1, 0.0, 24.8, 0.0, 0.0, 18.1], "PBEsol": [-0.7, -0.8, 20.1, 0.0, 0.0, 16.9]}, "migration_volume_Å3": {"r²SCAN": 3.6, "HSE06": 3.3, "PBEsol": 2.3}, "slopes_of_the_barrier": {"meV_per_%_of_biaxial_strain": {"(0 0 1)": {"r²SCAN": 153, "HSE06": 169, "PBEsol": 157}}, "meV_per_%_of_strain_under_uniaxial_stress": {"[1 0 0], [0 1 0]": {"r²SCAN": 31, "HSE06": 35, "PBEsol": 30}}}, "classical_rates_with_an_assumed_prefactor_of_1e13_per_s": {"at_400_°C": {"log10_of_hops_per_s": {"r²SCAN": -0.2, "HSE06": -2.0, "PBEsol": -0.8}, "factor_at_1_GPa_of_pressure": {"r²SCAN": 0.68, "HSE06": 0.7, "PBEsol": 0.78}, "range_of_the_methods_in_decades": 1.7}}}, "agreement_of_the_methods": "Each of the defect's volumes and slopes has 3 methods. Of the 7 that aren't close to zero, they agree on every sign, and their range is a median 10% of the largest size.", "series_in_r²SCAN": {"hydrostatic_pressure": {"volume_change_%": [-1.5, 0.0, 1.5], "pressure_GPa": [3.18, 0.0, -2.92], "lowest_form": {"mean_distance_from_Ru_to_its_6_nearest_O_Å": [2.118, 2.123, 2.127]}, "saddle": {"mean_distance_from_Ru_to_its_2_nearest_O_Å": [1.928, 1.931, 1.935]}, "barrier_eV": [1.845, 1.768, 1.707]}, "biaxial_strain_on_(0 0 1)": {"strain_%": [-2.0, -1.0, 0.0, 1.0, 2.0], "stress_GPa": [-6.9, -3.34, 0.0, 3.11, 6.0], "volume_change_per_unit_strain": 1.31, "lowest_form": {"mean_distance_from_Ru_to_its_6_nearest_O_Å": [2.116, 2.12, 2.123, 2.126, 2.128]}, "saddle": {"mean_distance_from_Ru_to_its_2_nearest_O_Å": [1.934, 1.933, 1.931, 1.93, 1.928]}, "barrier_eV": [1.511, 1.628, 1.768, 1.933, 2.123]}, "uniaxial_stress_along_[1 0 0]_unless_another_is_named": {"strain_%": [-1.0, 0.0, 1.0], "stress_GPa": [-1.27, 0.0, 1.29], "volume_change_per_unit_strain": 0.26, "lowest_form": {"direction": ["[1 0 0]", null, "[0 1 0]"], "mean_distance_from_Ru_to_its_6_nearest_O_Å": [2.119, 2.123, 2.12]}, "saddle": {"direction": ["[0 1 0]", null, "[1 0 0]"], "mean_distance_from_Ru_to_its_2_nearest_O_Å": [1.931, 1.931, 1.931]}, "barrier_eV": [1.85, 1.768, 1.911]}}, "run_times": ["r²SCAN relaxation and search for lower states of the perfect supercell, in the DFT code (120 atoms): 69 s on 8 vCPUs (AMD EPYC).", "r²SCAN relaxation and search for lower states, in the DFT code (121 atoms): 272 s on 8 vCPUs (AMD EPYC 9755).", "r²SCAN relaxations and searches for lower states under strain of the perfect supercell, in the DFT code, 4 runs (120 atoms): 148 to 257 s each on 8 vCPUs (AMD EPYC, Intel Xeon).", "r²SCAN relaxations and searches for lower states under strain, in the DFT code (121 atoms): 2,018 s on 8 vCPUs (AMD EPYC 9755).", "r²SCAN saddle search and search for lower states, in the DFT code (121 atoms): 4,076 s on 8 vCPUs (AMD EPYC 9755).", "r²SCAN saddle searches and searches for lower states under strain, in the DFT code (121 atoms): 4,456 s on 8 vCPUs (AMD EPYC 9755).", "HSE06 relaxation and search for lower states of the perfect supercell, in the DFT code (120 atoms): 27 s on one H200.", "HSE06 relaxation and search for lower states, in the DFT code (121 atoms): 30 s on one H100.", "HSE06 saddle search and search for lower states, in the DFT code (121 atoms): 27 s on one H100.", "PBEsol relaxation and search for lower states of the perfect supercell, in the DFT code (120 atoms): 44 s on 8 vCPUs (AMD EPYC).", "PBEsol relaxation and search for lower states, in the DFT code (121 atoms): 121 s on 8 vCPUs (AMD EPYC 9755).", "PBEsol saddle search and search for lower states, in the DFT code (121 atoms): 1,488 s on 8 vCPUs (AMD EPYC 9755)."]}